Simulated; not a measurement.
{"formula": "Pt2Al3", "space_group": "P-3m1", "property": "relaxed structure and ground state", "method": {"name": "PBE0", "program": "dft", "in_general": "The crystal is relaxed with density functional theory in a plane-wave PAW code, using PBE0, a hybrid functional with a quarter of exact exchange, with spin. DFT starts from a learned potential's guess (PET-MAD or PET-OMat) where that lies near the starting structure, and from the starting structure too where the guess goes far. A few collinear magnetic orders are tried wherever a moment survives, and the relaxation keeps the starting symmetry unless such an order lowers it. All this is at 0 K, for perfectly ordered crystals, without zero-point energy, spin–orbit coupling, a Hubbard U or long-range dispersion forces. Here r²SCAN relaxes each crystal first and searches its magnetic orders. PBE0 then relaxes it again on a coarser k-mesh, and its energy is corrected to the usual mesh by the change that r²SCAN shows between the two. In HSE06, where we tested it, that leaves an error of about 2 meV per atom in an insulator, and up to 20 in a metal. Where both functionals give a crystal no moments and a gap of over 0.15 eV, and r²SCAN shows that the coarser mesh displaces its structure, that is corrected in the same way."}, "notes": ["PBE0 began from r²SCAN's result, and ran on a coarser k-mesh. Its energy is corrected to the usual mesh by the change that r²SCAN shows between the two, which in a metal leaves it uncertain by 5 to 20 meV per atom."], "structure": {"cell": {"a": 4.224, "c": 5.153}, "sites": [["Pt", "2d", "1/3", "2/3", 0.1621], ["Al", "1a", 0, 0, 0], ["Al", "2d", "1/3", "2/3", 0.6465]], "relaxed_in": "PBE0", "starting_structure": "a calculated one from the Materials Project", "before_relaxation": {"space_group": "P-3m1", "cell": {"a": 4.207, "c": 5.189}, "sites": [["Pt", "2d", "1/3", "2/3", 0.1661], ["Al", "1a", 0, 0, 0], ["Al", "2d", "1/3", "2/3", 0.6468]]}}, "values": {"volume_Å3_per_atom": 15.93, "density_g_per_cm3": 9.82, "formation_energy_eV_per_atom": -1.174, "band_gap_eV": 0.0, "magnetic_order": "none"}, "notes_on_the_results": {"notes": ["Relaxed Pt₂Al₃: space group P-3m1, 5 atoms in the primitive cell, 15.93 Å³ per atom, 9.82 g/cm³", "Neighbours: Pt has 8 Al at 2.50 to 2.66 Å and 3 Pt at 2.96 Å. Al1 has 6 Pt at 2.58 Å and 6 Al at 3.04 Å. Al2 has 5 Pt (1 at 2.50, 3 at 2.63 and 1 at 2.66 Å) and 6 Al (3 at 2.87 and 3 at 3.04 Å).", "Formation energy: −1.174 eV per atom, from fcc Pt (space group Fm-3m, ferromagnetic in the lowest state that our search found in PBE0, unlike the real metal) and fcc Al (space group Fm-3m).", "Magnetism: no moments. No lower state with moments came from a search in r²SCAN, or from a start with high spins in PBE0.", "r²SCAN had relaxed the crystal to 15.94 Å³ per atom.", "Band gap (PBE0): none, so it is a metal."]}, "run_times": {"this_calculation": ["r²SCAN single point, 7 runs (5 atoms): from 3 s (144 k-points) to 7 s (525 k-points, spin-polarised, light settings) on 4 vCPUs (AMD EPYC), summing to 38 s.", "r²SCAN relaxation (5 atoms, 525 k-points, 5 steps): 9 s on 4 vCPUs (AMD EPYC).", "r²SCAN relaxation (5 atoms, 1,152 k-points, 4 steps): 4 s on 16 vCPUs (AMD EPYC).", "PBE0 single point, 3 runs (5 atoms, 144 k-points): from 8 s to 41 s (spin-polarised) on 16 vCPUs (AMD EPYC), summing to 78 s.", "PBE0 relaxation (5 atoms, 144 k-points, 4 steps): 33 s on 16 vCPUs (AMD EPYC).", "Together these used 34 vCPU-minutes."]}}